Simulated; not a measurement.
{"formula": "Nb2IrB2", "space_group": "P4/mbm", "property": "plasma frequency and Fermi velocity", "method": {"name": "r²SCAN", "program": "The DFT code and BoltzTraP2 26.3.1", "known_error": "In our tests on 28 metals, its plasma frequencies missed the measured ones by 13% in the median and were mostly too high, most of all in the magnets Fe and FeSn, at 1.7 and 2.6 times the measured."}, "notes": ["BoltzTraP2 interpolated the bands from 1053 irreducible k-points. The sums over the Fermi surface are at 300 K, without spin–orbit coupling. The plasma frequency is Drude's, unscreened. All electrons are taken to have one mean free path λ, which isn't calculated. Correlations that make electrons heavier are left out."], "values": {"plasma_frequency_eV": 3.53, "rms_fermi_velocity_1e5_m_per_s": 2.92, "resistivity_times_mean_free_path_1e-16_ohm_m2": 13.0, "lowest_plasma_frequency_eV": 3.49, "highest_plasma_frequency_eV": 3.62, "resistivity_times_mean_free_path_along_best_axis_1e-16_ohm_m2": 12.1, "resistivity_times_mean_free_path_along_worst_axis_1e-16_ohm_m2": 13.5}, "structure": {"cell": {"a": 5.725, "c": 3.663}, "sites": [["Nb", "4g", 0.174, 0.674, 0], ["Ir", "2b", 0, 0, 0.5], ["B", "4h", 0.3846, 0.8846, 0.5]], "relaxed_in": "r²SCAN", "starting_structure": "a calculated one from the Alexandria database"}, "ground_state": {"method": "r²SCAN", "program": "dft", "energy_above_hull_meV_per_atom": 59, "magnetic_order": "none"}, "notes_on_the_results": {"notes": ["The plasma frequency is 3.49 eV in the ab plane and 3.62 along c, with a root mean square of 3.53. On their own k-mesh, these sums have 0.67 states per eV and atom at the Fermi level.", "The resistivity times λ is 13.5 × 10⁻¹⁶ Ω m² in the ab plane and 12.1 along c, with a harmonic mean of 13.0."]}, "run_times": {"this_property": ["r²SCAN single point with band energies (10 atoms, 350 k-points, bands at 74 k-points): 19 s on 4 vCPUs (Intel Xeon).", "r²SCAN single point with band energies, 6 runs (10 atoms, 350 k-points): from 5 s (bands at 175 k-points) to 22 s (bands at 1,053 k-points) on 16 vCPUs (Intel Xeon), summing to 69 s.", "BoltzTraP2, band interpolation and Boltzmann transport, 4 runs (10 atoms): from 4 s (6 bands, 74 irreducible k-points) to 12 s (7 bands, 1,053 irreducible k-points) on 4 vCPUs (AMD EPYC), summing to 25 s.", "Together these used 21 vCPU-minutes."]}}